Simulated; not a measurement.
{"formula": "La7Mo7O30", "space_group": "R-3", "property": "shifts of the vibrations at Γ with pressure", "method": {"name": "harmonic modes at Γ, from force constants by displacements in r²SCAN+U, in cells with 2% less and more volume, with the shape and atoms relaxed, in the same magnetic order", "program": "The DFT code, with our own scripts for the modes and their slopes", "known_error": "We haven't tested a magnet's slopes against measurement, but in 14 insulators without moments, half of 62 measured slopes, all under 10 cm⁻¹ per GPa, were met within 0.4."}, "notes": ["A Grüneisen parameter is −d ln ν/d ln V, and a slope is that times the frequency over the bulk modulus, both at zero pressure and 0 K.", "In our tests, two codes' Grüneisen parameters differed by up to 0.15 for lines above 170 cm⁻¹, and mostly by up to 0.4 for those from 90 to 150, and none under 90 was compared. For a line near 90 cm⁻¹ that pressure softens fast, they were −5.9 and −4.4.", "Polar modes are taken at their transverse frequencies.", "The remaining notes are on the crystal's structure and ground state.", "The gap in r²SCAN+U may be too narrow, but a U on Mo or W can also open a gap in a crystal that is really a metal.", "r²SCAN+U can choose the wrong magnetic order, or give one to a crystal that really has none."], "caution": "The crystal's structure or ground state is in some doubt; see the notes after the results.", "values": {"highest_mode_slope_cm-1_per_GPa": 2.6, "highest_mode_gruneisen_parameter": 0.34, "least_gruneisen_parameter_of_modes_from_50_cm-1": 0.12, "modes": [{"frequency_cm-1": 63, "symmetry": "Ag", "allowed_in": "Raman", "gruneisen_parameter": 0.7, "slope_cm-1_per_GPa": 0.4, "kinetic_energy_and_motion": "La 74%, Mo 15%"}, {"frequency_cm-1": 69, "symmetry": "Ag", "allowed_in": "Raman", "gruneisen_parameter": 1.4, "slope_cm-1_per_GPa": 0.9, "kinetic_energy_and_motion": "La 66%, Mo 22%"}, {"frequency_cm-1": 70, "symmetry": "Eg", "allowed_in": "Raman", "gruneisen_parameter": 1.1, "slope_cm-1_per_GPa": 0.7, "kinetic_energy_and_motion": "La 71%, Mo 21%"}, {"frequency_cm-1": 73, "symmetry": "Au", "allowed_in": "infrared", "gruneisen_parameter": 2.4, "slope_cm-1_per_GPa": 1.5, "kinetic_energy_and_motion": "La 62%, Mo 20%, O 18%"}, {"frequency_cm-1": 75, "symmetry": "Eu", "allowed_in": "infrared", "gruneisen_parameter": 1.5, "slope_cm-1_per_GPa": 1.0, "kinetic_energy_and_motion": "La 70%, Mo 18%"}, {"frequency_cm-1": 90, "symmetry": "Eu", "allowed_in": "infrared", "gruneisen_parameter": 1.2, "slope_cm-1_per_GPa": 1.0, "kinetic_energy_and_motion": "La 79%"}, {"frequency_cm-1": 93, "symmetry": "Au", "allowed_in": "infrared", "gruneisen_parameter": 2.2, "slope_cm-1_per_GPa": 1.8, "kinetic_energy_and_motion": "La 79%"}, {"frequency_cm-1": 94, "symmetry": "Eg", "allowed_in": "Raman", "gruneisen_parameter": 1.5, "slope_cm-1_per_GPa": 1.3, "kinetic_energy_and_motion": "La 75%"}, {"frequency_cm-1": 97, "symmetry": "Ag", "allowed_in": "Raman", "gruneisen_parameter": 0.8, "slope_cm-1_per_GPa": 0.7, "kinetic_energy_and_motion": "La 71%, Mo 23%"}, {"frequency_cm-1": 100, "symmetry": "Eg", "allowed_in": "Raman", "gruneisen_parameter": 2.1, "slope_cm-1_per_GPa": 1.9, "kinetic_energy_and_motion": "La 84%"}, {"frequency_cm-1": 106, "symmetry": "Eu", "allowed_in": "infrared", "gruneisen_parameter": 2.8, "slope_cm-1_per_GPa": 2.6, "kinetic_energy_and_motion": "La 53%, Mo 26%, O 20%"}, {"frequency_cm-1": 112, "symmetry": "Au", "allowed_in": "infrared", "gruneisen_parameter": 1.4, "slope_cm-1_per_GPa": 1.4, "kinetic_energy_and_motion": "La 87%"}, {"frequency_cm-1": 125, "symmetry": "Au", "allowed_in": "infrared", "gruneisen_parameter": 1.7, "slope_cm-1_per_GPa": 1.8, "kinetic_energy_and_motion": "O 48%, La 42%; stretches La–O"}, {"frequency_cm-1": 133, "symmetry": "Eg", "allowed_in": "Raman", "gruneisen_parameter": 1.1, "slope_cm-1_per_GPa": 1.2, "kinetic_energy_and_motion": "O 61%, Mo 28%; bends Mo₇O₃₀ groups"}, {"frequency_cm-1": 136, "symmetry": "Ag", "allowed_in": "Raman", "gruneisen_parameter": 1.2, "slope_cm-1_per_GPa": 1.5, "kinetic_energy_and_motion": "O 36%, Mo 35%, La 29%; turns Mo₇O₃₀ groups"}, {"frequency_cm-1": 137, "symmetry": "Eu", "allowed_in": "infrared", "gruneisen_parameter": 1.3, "slope_cm-1_per_GPa": 1.5, "kinetic_energy_and_motion": "La 53%, O 24%, Mo 23%"}, {"frequency_cm-1": 149, "symmetry": "Eu", "allowed_in": "infrared", "gruneisen_parameter": 1.9, "slope_cm-1_per_GPa": 2.5, "kinetic_energy_and_motion": "La 40%, Mo 34%, O 25%"}, {"frequency_cm-1": 159, "symmetry": "Ag", "allowed_in": "Raman", "gruneisen_parameter": 1.4, "slope_cm-1_per_GPa": 2.0, "kinetic_energy_and_motion": "O 59%, Mo 31%; bends Mo₇O₃₀ groups"}, {"frequency_cm-1": 159, "symmetry": "Au", "allowed_in": "infrared", "gruneisen_parameter": 1.5, "slope_cm-1_per_GPa": 2.0, "kinetic_energy_and_motion": "La 37%, O 33%, Mo 30%"}, {"frequency_cm-1": 160, "symmetry": "Eg", "allowed_in": "Raman", "gruneisen_parameter": 1.5, "slope_cm-1_per_GPa": 2.1, "kinetic_energy_and_motion": "Mo 44%, O 43%; bends Mo₇O₃₀ groups"}, {"frequency_cm-1": 173, "symmetry": "Au", "allowed_in": "infrared", "gruneisen_parameter": 1.51, "slope_cm-1_per_GPa": 2.3, "kinetic_energy_and_motion": "Mo 55%, O 33%; bends Mo₇O₃₀ groups"}, {"frequency_cm-1": 174, "symmetry": "Ag", "allowed_in": "Raman", "gruneisen_parameter": 2.06, "slope_cm-1_per_GPa": 3.2, "kinetic_energy_and_motion": "O 72%, La 20%; bends Mo₇O₃₀ groups"}, {"frequency_cm-1": 176, "symmetry": "Eu", "allowed_in": "infrared", "gruneisen_parameter": 1.74, "slope_cm-1_per_GPa": 2.7, "kinetic_energy_and_motion": "O 67%, Mo 17%, La 16%; bends Mo₇O₃₀ groups"}, {"frequency_cm-1": 182, "symmetry": "Eg", "allowed_in": "Raman", "gruneisen_parameter": 2.15, "slope_cm-1_per_GPa": 3.5, "kinetic_energy_and_motion": "O 42%, Mo 36%, La 22%; bends Mo₇O₃₀ groups"}, {"frequency_cm-1": 194, "symmetry": "Au", "allowed_in": "infrared", "gruneisen_parameter": 0.74, "slope_cm-1_per_GPa": 1.3, "kinetic_energy_and_motion": "O 72%, Mo 22%; bends Mo₇O₃₀ groups"}, {"frequency_cm-1": 198, "symmetry": "Eu", "allowed_in": "infrared", "gruneisen_parameter": 0.59, "slope_cm-1_per_GPa": 1.0, "kinetic_energy_and_motion": "O 64%, Mo 28%; bends Mo₇O₃₀ groups"}, {"frequency_cm-1": 202, "symmetry": "Ag", "allowed_in": "Raman", "gruneisen_parameter": 1.7, "slope_cm-1_per_GPa": 3.0, "kinetic_energy_and_motion": "O 55%, Mo 31%; bends Mo₇O₃₀ groups"}, {"frequency_cm-1": 208, "symmetry": "Eg", "allowed_in": "Raman", "gruneisen_parameter": 0.83, "slope_cm-1_per_GPa": 1.5, "kinetic_energy_and_motion": "O 74%, Mo 22%; bends Mo₇O₃₀ groups"}, {"frequency_cm-1": 214, "symmetry": "Au", "allowed_in": "infrared", "gruneisen_parameter": 1.16, "slope_cm-1_per_GPa": 2.2, "kinetic_energy_and_motion": "O 64%, Mo 29%; bends Mo₇O₃₀ groups"}, {"frequency_cm-1": 221, "symmetry": "Eg", "allowed_in": "Raman", "gruneisen_parameter": 1.42, "slope_cm-1_per_GPa": 2.8, "kinetic_energy_and_motion": "O 77%; bends Mo₇O₃₀ groups"}, {"frequency_cm-1": 223, "symmetry": "Au", "allowed_in": "infrared", "gruneisen_parameter": 1.61, "slope_cm-1_per_GPa": 3.2, "kinetic_energy_and_motion": "O 83%; bends Mo₇O₃₀ groups"}, {"frequency_cm-1": 223, "symmetry": "Eu", "allowed_in": "infrared", "gruneisen_parameter": 1.48, "slope_cm-1_per_GPa": 2.9, "kinetic_energy_and_motion": "O 56%, Mo 31%; bends Mo₇O₃₀ groups"}, {"frequency_cm-1": 227, "symmetry": "Ag", "allowed_in": "Raman", "gruneisen_parameter": 1.08, "slope_cm-1_per_GPa": 2.2, "kinetic_energy_and_motion": "O 78%, Mo 19%; bends Mo₇O₃₀ groups"}, {"frequency_cm-1": 231, "symmetry": "Eu", "allowed_in": "infrared", "gruneisen_parameter": 1.0, "slope_cm-1_per_GPa": 2.0, "kinetic_energy_and_motion": "O 59%, Mo 38%; bends Mo₇O₃₀ groups"}, {"frequency_cm-1": 240, "symmetry": "Eu", "allowed_in": "infrared", "gruneisen_parameter": 1.51, "slope_cm-1_per_GPa": 3.2, "kinetic_energy_and_motion": "O 69%, Mo 24%; bends Mo₇O₃₀ groups"}, {"frequency_cm-1": 244, "symmetry": "Eg", "allowed_in": "Raman", "gruneisen_parameter": 1.18, "slope_cm-1_per_GPa": 2.5, "kinetic_energy_and_motion": "O 90%; bends Mo₇O₃₀ groups"}, {"frequency_cm-1": 246, "symmetry": "Au", "allowed_in": "infrared", "gruneisen_parameter": 1.19, "slope_cm-1_per_GPa": 2.6, "kinetic_energy_and_motion": "O 85%; bends Mo₇O₃₀ groups"}, {"frequency_cm-1": 249, "symmetry": "Ag", "allowed_in": "Raman", "gruneisen_parameter": 1.15, "slope_cm-1_per_GPa": 2.5, "kinetic_energy_and_motion": "O 89%; bends Mo₇O₃₀ groups"}, {"frequency_cm-1": 264, "symmetry": "Eg", "allowed_in": "Raman", "gruneisen_parameter": 1.05, "slope_cm-1_per_GPa": 2.5, "kinetic_energy_and_motion": "O 81%, Mo 17%; bends Mo₇O₃₀ groups"}, {"frequency_cm-1": 283, "symmetry": "Au", "allowed_in": "infrared", "gruneisen_parameter": 1.23, "slope_cm-1_per_GPa": 3.1, "kinetic_energy_and_motion": "O 54%, Mo 40%; bends Mo₇O₃₀ groups"}, {"frequency_cm-1": 285, "symmetry": "Eu", "allowed_in": "infrared", "gruneisen_parameter": 0.48, "slope_cm-1_per_GPa": 1.2, "kinetic_energy_and_motion": "O 86%; bends Mo₇O₃₀ groups"}, {"frequency_cm-1": 301, "symmetry": "Ag", "allowed_in": "Raman", "gruneisen_parameter": 0.68, "slope_cm-1_per_GPa": 1.8, "kinetic_energy_and_motion": "O 82%; bends Mo₇O₃₀ groups"}, {"frequency_cm-1": 311, "symmetry": "Eu", "allowed_in": "infrared", "gruneisen_parameter": 0.83, "slope_cm-1_per_GPa": 2.3, "kinetic_energy_and_motion": "O 83%; bends Mo₇O₃₀ groups"}, {"frequency_cm-1": 315, "symmetry": "Ag", "allowed_in": "Raman", "gruneisen_parameter": 0.59, "slope_cm-1_per_GPa": 1.6, "kinetic_energy_and_motion": "O 90%; bends Mo₇O₃₀ groups"}, {"frequency_cm-1": 326, "symmetry": "Eu", "allowed_in": "infrared", "gruneisen_parameter": 0.41, "slope_cm-1_per_GPa": 1.2, "kinetic_energy_and_motion": "O 87%; bends Mo₇O₃₀ groups"}, {"frequency_cm-1": 330, "symmetry": "Eg", "allowed_in": "Raman", "gruneisen_parameter": 0.79, "slope_cm-1_per_GPa": 2.3, "kinetic_energy_and_motion": "O 83%, Mo 16%; bends Mo₇O₃₀ groups"}, {"frequency_cm-1": 333, "symmetry": "Au", "allowed_in": "infrared", "gruneisen_parameter": 0.51, "slope_cm-1_per_GPa": 1.5, "kinetic_energy_and_motion": "O 70%, Mo 29%; bends Mo₇O₃₀ groups"}, {"frequency_cm-1": 353, "symmetry": "Au", "allowed_in": "infrared", "gruneisen_parameter": 0.54, "slope_cm-1_per_GPa": 1.7, "kinetic_energy_and_motion": "O 85%; bends Mo₇O₃₀ groups"}, {"frequency_cm-1": 354, "symmetry": "Ag", "allowed_in": "Raman", "gruneisen_parameter": 0.12, "slope_cm-1_per_GPa": 0.4, "kinetic_energy_and_motion": "O 99%; bends Mo₇O₃₀ groups"}, {"frequency_cm-1": 357, "symmetry": "Eg", "allowed_in": "Raman", "gruneisen_parameter": 0.31, "slope_cm-1_per_GPa": 1.0, "kinetic_energy_and_motion": "O 96%; bends Mo₇O₃₀ groups"}, {"frequency_cm-1": 365, "symmetry": "Ag", "allowed_in": "Raman", "gruneisen_parameter": 0.58, "slope_cm-1_per_GPa": 1.9, "kinetic_energy_and_motion": "O 91%; bends Mo₇O₃₀ groups"}, {"frequency_cm-1": 370, "symmetry": "Eg", "allowed_in": "Raman", "gruneisen_parameter": 0.94, "slope_cm-1_per_GPa": 3.1, "kinetic_energy_and_motion": "O 95%; bends Mo₇O₃₀ groups"}, {"frequency_cm-1": 375, "symmetry": "Eu", "allowed_in": "infrared", "gruneisen_parameter": 0.85, "slope_cm-1_per_GPa": 2.8, "kinetic_energy_and_motion": "O 79%, Mo 19%; bends Mo₇O₃₀ groups"}, {"frequency_cm-1": 376, "symmetry": "Au", "allowed_in": "infrared", "gruneisen_parameter": 0.26, "slope_cm-1_per_GPa": 0.8, "kinetic_energy_and_motion": "O 80%, Mo 18%; bends Mo₇O₃₀ groups"}, {"frequency_cm-1": 388, "symmetry": "Ag", "allowed_in": "Raman", "gruneisen_parameter": 0.67, "slope_cm-1_per_GPa": 2.3, "kinetic_energy_and_motion": "O 83%, Mo 16%; bends Mo₇O₃₀ groups"}, {"frequency_cm-1": 400, "symmetry": "Au", "allowed_in": "infrared", "gruneisen_parameter": 0.4, "slope_cm-1_per_GPa": 1.4, "kinetic_energy_and_motion": "O 92%; bends Mo₇O₃₀ groups"}, {"frequency_cm-1": 406, "symmetry": "Eu", "allowed_in": "infrared", "gruneisen_parameter": 0.67, "slope_cm-1_per_GPa": 2.4, "kinetic_energy_and_motion": "O 97%; bends Mo₇O₃₀ groups"}, {"frequency_cm-1": 408, "symmetry": "Eg", "allowed_in": "Raman", "gruneisen_parameter": 0.37, "slope_cm-1_per_GPa": 1.3, "kinetic_energy_and_motion": "O 81%, Mo 17%; bends Mo₇O₃₀ groups"}, {"frequency_cm-1": 421, "symmetry": "Eg", "allowed_in": "Raman", "gruneisen_parameter": 0.5, "slope_cm-1_per_GPa": 1.9, "kinetic_energy_and_motion": "O 93%; bends Mo₇O₃₀ groups"}, {"frequency_cm-1": 428, "symmetry": "Au", "allowed_in": "infrared", "gruneisen_parameter": 0.52, "slope_cm-1_per_GPa": 1.9, "kinetic_energy_and_motion": "O 96%; bends Mo₇O₃₀ groups"}, {"frequency_cm-1": 428, "symmetry": "Ag", "allowed_in": "Raman", "gruneisen_parameter": 0.46, "slope_cm-1_per_GPa": 1.7, "kinetic_energy_and_motion": "O 91%; bends Mo₇O₃₀ groups"}, {"frequency_cm-1": 429, "symmetry": "Eu", "allowed_in": "infrared", "gruneisen_parameter": 0.58, "slope_cm-1_per_GPa": 2.2, "kinetic_energy_and_motion": "O 90%; bends Mo₇O₃₀ groups"}, {"frequency_cm-1": 468, "symmetry": "Eu", "allowed_in": "infrared", "gruneisen_parameter": 0.74, "slope_cm-1_per_GPa": 3.0, "kinetic_energy_and_motion": "O 95%; bends Mo₇O₃₀ groups"}, {"frequency_cm-1": 487, "symmetry": "Ag", "allowed_in": "Raman", "gruneisen_parameter": 0.95, "slope_cm-1_per_GPa": 4.1, "kinetic_energy_and_motion": "O 99%; bends Mo₇O₃₀ groups"}, {"frequency_cm-1": 492, "symmetry": "Eg", "allowed_in": "Raman", "gruneisen_parameter": 0.84, "slope_cm-1_per_GPa": 3.6, "kinetic_energy_and_motion": "O 98%; bends Mo₇O₃₀ groups"}, {"frequency_cm-1": 494, "symmetry": "Au", "allowed_in": "infrared", "gruneisen_parameter": 0.98, "slope_cm-1_per_GPa": 4.3, "kinetic_energy_and_motion": "O 96%; bends Mo₇O₃₀ groups"}, {"frequency_cm-1": 529, "symmetry": "Eu", "allowed_in": "infrared", "gruneisen_parameter": 1.04, "slope_cm-1_per_GPa": 4.9, "kinetic_energy_and_motion": "O 95%; stretches Mo–O antisymmetrically"}, {"frequency_cm-1": 544, "symmetry": "Au", "allowed_in": "infrared", "gruneisen_parameter": 1.12, "slope_cm-1_per_GPa": 5.4, "kinetic_energy_and_motion": "O 97%; stretches Mo–O antisymmetrically"}, {"frequency_cm-1": 560, "symmetry": "Eg", "allowed_in": "Raman", "gruneisen_parameter": 1.24, "slope_cm-1_per_GPa": 6.1, "kinetic_energy_and_motion": "O 99%; stretches Mo–O antisymmetrically"}, {"frequency_cm-1": 579, "symmetry": "Ag", "allowed_in": "Raman", "gruneisen_parameter": 0.29, "slope_cm-1_per_GPa": 1.5, "kinetic_energy_and_motion": "O 93%; stretches Mo–O"}, {"frequency_cm-1": 598, "symmetry": "Eu", "allowed_in": "infrared", "gruneisen_parameter": 0.3, "slope_cm-1_per_GPa": 1.6, "kinetic_energy_and_motion": "O 89%; stretches Mo–O antisymmetrically"}, {"frequency_cm-1": 629, "symmetry": "Au", "allowed_in": "infrared", "gruneisen_parameter": 0.47, "slope_cm-1_per_GPa": 2.6, "kinetic_energy_and_motion": "O 86%; stretches Mo–O antisymmetrically"}, {"frequency_cm-1": 632, "symmetry": "Eg", "allowed_in": "Raman", "gruneisen_parameter": 0.38, "slope_cm-1_per_GPa": 2.1, "kinetic_energy_and_motion": "O 89%; stretches Mo–O antisymmetrically"}, {"frequency_cm-1": 634, "symmetry": "Ag", "allowed_in": "Raman", "gruneisen_parameter": 0.82, "slope_cm-1_per_GPa": 4.6, "kinetic_energy_and_motion": "O 92%; stretches Mo–O"}, {"frequency_cm-1": 681, "symmetry": "Eg", "allowed_in": "Raman", "gruneisen_parameter": 0.6, "slope_cm-1_per_GPa": 3.6, "kinetic_energy_and_motion": "O 84%, Mo 16%; stretches Mo–O antisymmetrically"}, {"frequency_cm-1": 696, "symmetry": "Ag", "allowed_in": "Raman", "gruneisen_parameter": 0.49, "slope_cm-1_per_GPa": 3.0, "kinetic_energy_and_motion": "O 84%, Mo 16%; stretches Mo–O antisymmetrically"}, {"frequency_cm-1": 716, "symmetry": "Au", "allowed_in": "infrared", "gruneisen_parameter": 0.35, "slope_cm-1_per_GPa": 2.2, "kinetic_energy_and_motion": "O 84%, Mo 16%; stretches Mo–O antisymmetrically"}, {"frequency_cm-1": 722, "symmetry": "Eu", "allowed_in": "infrared", "gruneisen_parameter": 0.39, "slope_cm-1_per_GPa": 2.5, "kinetic_energy_and_motion": "O 86%; stretches Mo–O antisymmetrically"}, {"frequency_cm-1": 727, "symmetry": "Ag", "allowed_in": "Raman", "gruneisen_parameter": 0.38, "slope_cm-1_per_GPa": 2.4, "kinetic_energy_and_motion": "O 88%; stretches Mo–O antisymmetrically"}, {"frequency_cm-1": 746, "symmetry": "Eu", "allowed_in": "infrared", "gruneisen_parameter": 0.53, "slope_cm-1_per_GPa": 3.5, "kinetic_energy_and_motion": "O 87%; stretches Mo–O antisymmetrically"}, {"frequency_cm-1": 755, "symmetry": "Au", "allowed_in": "infrared", "gruneisen_parameter": 0.5, "slope_cm-1_per_GPa": 3.4, "kinetic_energy_and_motion": "O 88%; stretches Mo–O antisymmetrically"}, {"frequency_cm-1": 801, "symmetry": "Eg", "allowed_in": "Raman", "gruneisen_parameter": 0.48, "slope_cm-1_per_GPa": 3.4, "kinetic_energy_and_motion": "O 91%; stretches Mo–O"}, {"frequency_cm-1": 842, "symmetry": "Eu", "allowed_in": "infrared", "gruneisen_parameter": 0.25, "slope_cm-1_per_GPa": 1.8, "kinetic_energy_and_motion": "O 94%; stretches Mo–O"}, {"frequency_cm-1": 850, "symmetry": "Au", "allowed_in": "infrared", "gruneisen_parameter": 0.33, "slope_cm-1_per_GPa": 2.5, "kinetic_energy_and_motion": "O 97%; stretches Mo–O"}, {"frequency_cm-1": 855, "symmetry": "Eg", "allowed_in": "Raman", "gruneisen_parameter": 0.27, "slope_cm-1_per_GPa": 2.0, "kinetic_energy_and_motion": "O 93%; stretches Mo–O"}, {"frequency_cm-1": 877, "symmetry": "Ag", "allowed_in": "Raman", "gruneisen_parameter": 0.34, "slope_cm-1_per_GPa": 2.6, "kinetic_energy_and_motion": "O 92%; stretches Mo–O"}], "bulk_modulus_GPa": 113, "percent_change_of_axes_for_1_percent_of_volume": {"a": 0.38, "c": 0.24}}, "structure": {"cell": {"a": 17.081, "c": 6.873}, "sites": [["La", "3a", 0, 0, 0], ["La", "18f", 0.0137, 0.2168, 0.3295], ["Mo", "3b", 0, 0, 0.5], ["Mo", "18f", 0.0088, 0.1965, 0.8292], ["O", "18f", 0.0373, 0.9279, 0.3048], ["O", "18f", 0.0421, 0.4224, 0.6622], ["O", "18f", 0.0522, 0.5936, 0.9737], ["O", "18f", 0.0557, 0.8831, 0.9595], ["O", "18f", 0.0952, 0.2391, 0.6397]], "relaxed_in": "r²SCAN+U (U = 2.7 eV on Mo)", "starting_structure": "a calculated one from the Materials Project"}, "ground_state": {"method": "r²SCAN+U", "program": "dft", "energy_above_hull_meV_per_atom": 1, "magnetic_order": "ferromagnetic", "kind_of_order_is_decided_in_this_method": false}, "notes_on_the_results": {"notes": ["A separate calculation of its harmonic spectrum, by frozen waves, found no imaginary mode at its own wavevectors.", "The remaining notes are on the crystal's structure and ground state.", "The magnetic order is undecided, since the lowest states are too close to rank with confidence.", "The gap depends on the order: in r²SCAN+U and on the same k-points, another state, with opposed spins and no net moment, has a gap that is 0.07 eV wider."]}, "run_times": {"this_property": ["r²SCAN+U relaxation in a fixed cell, 5 runs (44 atoms, 112 k-points, spin-polarised): from 1.8 min (5 steps) to 4.1 min (8 steps) on 16 vCPUs (AMD EPYC), summing to 15 min.", "r²SCAN+U finite-difference Γ-point phonons with their ground state, 3 runs (44 atoms, 54 k-points, spin-polarised): 41 to 45 min each on 16 vCPUs (AMD EPYC), summing to 2.2 h.", "Together these used 39 vCPU-hours."]}}